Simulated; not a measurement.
{"formula": "CeN", "space_group": "Fm-3m", "property": "orbital make-up of the electronic states", "method": {"name": "r²SCAN, with Löwdin's projections of the states", "program": "our DFT code", "known_error": "In our tests on 61 crystals, our DFT code and VASP agreed within 0.05 eV on a centre and 1 point on a share nine times in ten, but another choice of orbitals often changes a share by 10 to 60% of itself, and typically moves a centre by 0.1 eV, or by 0.3 for an early metal's d and 0.7 for a metal's p."}, "notes": ["Our DFT code projects the states on free atoms' orbitals, made orthogonal by Löwdin's method, and our own script averages over energy, so counts and shares are approximate.", "A shell's centre is the mean energy of the middle 80% of its filled states, over all its element's atoms, and its marks are the means around their 10% and 90% points. Its count includes its share of the bonds, so a formally empty shell has one too.", "What a shell has below the lowest energy that is counted, as in the 2s bands of N, O and F, is left out, so its count can be short.", "Energies are from the Fermi level, and states are counted down to −12 eV. A shell may have gaps between its marks, so its centre is a mean and needn't be a level. Weight in a distant band can pull a mark far out, and the centre too.", "Densities of states are of both spins, and are converged to about 5%, except beside narrow peaks and in dips. Those at the Fermi level are averaged over about 0.1 eV, so beside a steep edge they take in its tail.", "The rest of the states lies in shells that aren't named, such as most elements' outer s, or in no orbital, as between the atoms. Most metals' empty p shells aren't projected on, so their neighbours' counts and shares take in part of that weight.", "The d shell of Ce is wide enough to take in part of the neighbours' states, so its weight in the filled states and at the Fermi level can be too high.", "These states are calculated without spin–orbit coupling, which would split Ce 4f.", "The remaining notes are on the crystal's structure and ground state.", "r²SCAN leaves the 4f electron of trivalent Ce at the Fermi level, which can make an insulator a metal. A partly filled 4f shell has several states in r²SCAN, and a calculation can end in one that is up to 0.1 eV per atom above the lowest.", "r²SCAN can give a metal moments that are too large, or that the real one lacks, and can choose the wrong order."], "caution": "The crystal's structure or ground state is in some doubt; see the notes after the results.", "values": {"filled_shells": {"Ce 5d": {"electrons_per_atom": 1.6, "centre_eV": -2.72, "lower_mark_eV": -3.9, "upper_mark_eV": -0.5}, "Ce 4f": {"electrons_per_atom": 1.0, "centre_eV": -0.96, "lower_mark_eV": -3.0, "upper_mark_eV": -0.1}, "N 2p": {"electrons_per_atom": 3.9, "centre_eV": -2.86, "lower_mark_eV": -3.9, "upper_mark_eV": -1.9}}, "states_at_the_fermi_level_per_eV_per_atom": 0.88, "mean_states_per_eV_per_atom_in_ranges_from_the_fermi_level": {"−1.5 to 0 eV": 0.35, "−0.3 to 0 eV": 0.82, "0 to 0.3 eV": 0.76, "0 to 1.5 eV": 3.59}, "shares_at_the_fermi_level_percent": {"Ce 4f": 81, "Ce 5d": 17, "N 2p": 1, "the rest": 1}, "states_at_the_fermi_level_per_eV_per_atom_of_its_element": {"Ce 5d": 0.29, "Ce 4f": 1.44, "N 2p": 0.025}}, "structure": {"cell": {"a": 5.08}, "sites": [["Ce", "4a", 0, 0, 0], ["N", "4b", 0.5, 0.5, 0.5]], "relaxed_in": "r²SCAN", "starting_structure": "a measured one from the Crystallography Open Database"}, "ground_state": {"method": "r²SCAN", "program": "our DFT code", "energy_above_hull_meV_per_atom": 0, "magnetic_order": "ferromagnetic", "kind_of_order_is_decided_in_this_method": false}, "notes_on_the_results": {"notes": ["Within 1.5 eV of the Fermi level the density of states, per eV and atom and averaged over about 0.1 eV, is highest (7.22) at +0.95 eV. Within 1.5 eV of the Fermi level it is lowest (0.055) at −1.15 eV.", "The remaining notes are on the crystal's structure and ground state.", "The magnetic order is undecided, since the lowest states are too close to rank with confidence."]}, "run_times": {"this_property": ["Our DFT code, r²SCAN single point with density of states (2 atoms, 12×12×12 k-mesh, 22×22×22 k-mesh for the density of states, spin-polarised): 7 s on 4 vCPUs (AMD EPYC)."]}}